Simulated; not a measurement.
{"formula": "Pt3GeBi5", "space_group": "P31m", "property": "optical response and colour of a metal", "method": {"name": "r²SCAN+rVV10", "program": "dft", "known_error": "In our tests on 21 metals, its reflectance near 633 nm missed the measured one by 4 percentage points in the median, but by 19 to 28 in copper, TiN and AuAl₂, and in an earlier test by 38 in VN."}, "notes": ["The spectrum is that of independent particles, without local fields or spin–orbit coupling. The free electrons' damping isn't calculated, but taken as 0.1 eV. The transitions between bands are smeared by 0.1 eV, and their lifetimes, which would smooth peaks and dips, are left out.", "A reflectance is a flat surface's at normal incidence, and the colour is that of its mirror reflection in daylight. They and ε are means over polarisations. The film is free-standing and has that mean ε, and the sunlight is AM1.5G. The sphere is far smaller than the wavelength, and a value for a range is a mean over photon energy. The dip is the lowest clear local minimum from 390 to 750 nm, and its place is only rough.", "Local fields would change ε most for light polarised perpendicular to its layers.", "The lowest plasmon is taken as the first energy at which ε₁ rises through zero with an ε₂ under 2, or under 5 if that zero is sharp. The strongest peak of energy loss can lie far higher. Over 8 eV ε₁ often grazes zero, so the plasmon can be many eV wide, and another zero could have counted. Its energy hasn't been tested against measurement."], "values": {"unscreened_plasma_energy_of_free_electrons_eV": 4.55, "least_unscreened_plasma_energy_over_polarisations_eV": 4.44, "polarisation_of_plasmon_and_onset": "none, as they are those of the mean ε", "lowest_plasmon_eV": 16.09, "interband_onset_eV": null, "reflectance_percent": {"450 nm": 63, "550 nm": 64, "633 nm": 60, "650 nm": 60}, "permittivity_at_633_nm": {"ε1": -0.3, "ε2": 30}, "dip_in_reflectance": {"wavelength_nm": 650, "reflectance_percent": 60}, "interband_ε2": {"0.5 eV": 67, "0.75 eV": 46, "1 eV": 42, "1.25 eV": 40, "1.5 eV": 34, "2 eV": 30, "3 eV": 17, "5 eV": 6.6}, "plasmonic_quality_−ε1/ε2_at_633_nm": 0.01, "colour_CIELAB": {"L*": 83, "a*": -2, "b*": 1, "C*": 2}, "sunlight_absorbed_by_an_opaque_piece_percent": 36, "daylight_through_a_10_nm_film_percent": 14, "width_of_hyperbolic_range_eV": 0.0, "absorption_of_a_small_sphere_in_water_um2_per_um3": {"400 to 700 nm": 11, "700 to 1350 nm": 3.8}, "mean_interband_ε2_from_800_to_2500_nm": 44}, "structure": {"cell": {"a": 6.564, "c": 5.958}, "sites": [["Pt", "3c", 0.2609, 0, 0], ["Ge", "1a", 0, 0, 0.3052], ["Bi", "2b", "1/3", "2/3", 0.2157], ["Bi", "3c", 0.6241, 0, 0.7092]], "relaxed_in": "r²SCAN+rVV10", "starting_structure": "a calculated one, made by putting other elements into a structure from the Materials Project or the Crystallography Open Database and relaxing it with the learned potential PET-OMat"}, "ground_state": {"method": "r²SCAN+rVV10", "program": "dft", "energy_above_hull_meV_per_atom": 75, "magnetic_order": "none"}, "notes_on_the_results": {"notes": ["The free electrons' plasma energy is 4.55 eV (4.4 across c and 4.8 along c). The mean ε₁ first rises through zero at 0.94 eV, but with an ε₂ of 43 that is too damped to count as a plasmon. The lowest zero that is sharp, or has little loss, is the plasmon at 16.09 eV.", "The mean ε₂ of the transitions between bands is already over 1 at 0.3 eV, the lowest energy that is looked at, so no onset is given. A clear window, in which it stays under 1 just above the plasmon, is looked for only where the plasmon lies under 5 eV.", "At 633 nm, by axis, ε is −2.6 + 29i across c and 4.4 + 32i along c.", "The absorption of a small sphere of it in water has no strong, clear peak between 0.5 and 5 eV, but rises to 79 μm² per μm³ by 5 eV. The sphere's plasmon needs ε₁ near −3.5 and a small ε₂.", "From 0.87 eV to 2.11 eV, ε₁ is negative for one polarisation and positive for another. But to count as hyperbolic it has to be larger in size than ε₂ in both, and no such range is 0.05 eV wide. Within that stretch it comes nearest at 1.52 eV, where ε is −5.9 + 36i across c and 5.8 + 31i along c."]}, "run_times": {"this_property": ["r²SCAN+rVV10 single point with independent-particle optics (9 atoms, 324 k-points, 150 bands, k·p interpolation between the k-points): 1.8 min on 4 vCPUs (AMD EPYC)."]}}